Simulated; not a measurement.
{"formula": "Ag4Au7Ga", "space_group": "P-1", "property": "Bader charges", "method": {"name": "r²SCAN, with Bader's analysis of the density", "program": "our DFT code", "known_error": "In our tests on over 100 crystals, our DFT code's and VASP's mean charges of an element differed by 0.01 e in the median, and by about 0.3 e at most, in perchlorates, where our DFT code's match a calculation with all the electrons."}, "notes": ["Sites are numbered by element in the order of the structure's list, and are given only where an element's atoms differ by 0.05 e or more.", "A Bader charge is not an oxidation state: in a salt it's usually smaller, and in an alloy it also counts how the atoms share the space.", "Our own script averages the atoms' charges, and gives any maximum of the density on a bond between two like atoms of a non-metal or metalloid to those atoms.", "Electrons between the atoms, as in an electride, count as an atom's unless the density has a maximum there.", "The values leave out spin–orbit coupling."], "structure": {"cell": {"a": 4.862, "b": 5.097, "c": 9.257, "alpha": 77.38, "beta": 86.98, "gamma": 82.38}, "sites": [["Ag", "2i", 0.1449, 0.0629, 0.6927], ["Ag", "2i", 0.402, 0.6903, 0.2283], ["Au", "1a", 0, 0, 0], ["Au", "2i", 0.2269, 0.6131, 0.5384], ["Au", "2i", 0.3099, 0.1626, 0.3841], ["Au", "2i", 0.4717, 0.2342, 0.0844], ["Ga", "1c", 0, 0.5, 0]], "relaxed_in": "r²SCAN", "starting_structure": "a calculated one from the Alexandria database"}, "values": {"mean_charges_e": {"Ag": 0.23, "Au": -0.23, "Ga": 0.69}, "charges_of_unlike_sites_e": {"Au1": -0.42, "Au2": -0.15, "Au3": -0.16, "Au4": -0.29}, "mean_basin_volumes_Å3": {"Ag": 17.1, "Au": 19.7, "Ga": 15.7}}, "ground_state": {"method": "r²SCAN", "program": "our DFT code", "energy_above_hull_meV_per_atom": 73, "magnetic_order": "none"}, "run_times": {"this_property": ["Our DFT code, r²SCAN single point with Bader charges (12 atoms, 400 k-points): 18 s on 16 vCPUs (AMD EPYC)."]}}